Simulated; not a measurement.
{"formula": "Ba5As3H", "space_group": "P6_3/mcm", "property": "relaxed structure and formation energy", "method": {"name": "r²SCAN+rVV10", "program": "dft"}, "notes": ["A learned potential took the relaxation's first steps, and DFT finished it. No distortion of lower symmetry was looked for, except any that an order of spins or orbitals brings, so the crystal may be unstable against one.", "The hull is built from a list of measured and predicted phases of these elements, in the same method. Most of those were relaxed by a learned potential and then loosely by DFT, which in a few left the potential's cell as it was.", "A label such as Ba1 counts that element's sites, in the structure's order.", "The formation energy is relative to bcc Ba, grey As and H₂ molecules.", "Our list of phases has no other structure of this formula, so none was compared."], "caution": "Some of these results are doubtful; see the notes after them.", "structure": {"cell": {"a": 9.435, "c": 7.482}, "sites": [["Ba", "4d", "1/3", "2/3", 0], ["Ba", "6g", 0.2504, 0, 0.25], ["As", "6g", 0.6065, 0, 0.25], ["H", "2b", 0, 0, 0]], "relaxed_in": "r²SCAN+rVV10", "before_relaxation": {"source": "a guess, made by putting other elements into another crystal's structure, and relaxing or resizing it with learned potentials", "space_group": "P6_3/mcm", "cell": {"a": 9.491, "c": 7.554}, "sites": [["Ba", "4d", "1/3", "2/3", 0], ["Ba", "6g", 0.2511, 0, 0.25], ["As", "6g", 0.6092, 0, 0.25], ["H", "2b", 0, 0, 0]]}}, "values": {"formation_energy_eV_per_atom": -1.269, "energy_above_hull_meV_per_atom": 0, "cohesive_energy_eV_per_atom": 3.79, "band_gap_eV": 0.89, "gap_is_direct": true, "least_direct_gap_eV": 0.89, "density_g_per_cm3": 5.25, "volume_Å3_per_atom": 32.04, "magnetic_order": "none", "dimensions_of_bonding": 3, "is_polar": false, "nearest_neighbours_Å": {"Ba–H": 3.01, "Ba–As": 3.25}, "neighbours": {"Ba1": "6 As at 3.45 Å [BaAs₆ octahedron, angles 76 to 99°]", "Ba2": "2 H at 3.01 Å and 5 As (2 at 3.25, 1 at 3.36 and 2 at 3.98 Å) [distorted BaH₂As₅ pentagonal bipyramid]", "As": "9 Ba (7 at 3.25 to 3.45 and 2 at 3.98 Å)", "H": "6 Ba at 3.01 Å"}, "shortest_distances_of_other_pairs_Å": {"Ba–Ba": 3.74}, "lowest_mixture_of_other_formulas": [{"formula": "Ba8As5H", "space_group": "I-4", "share_of_atoms": 0.933, "formation_energy_eV_per_atom": -1.281, "structure_is_from": "Alexandria"}, {"formula": "BaH2", "space_group": "Pnma", "share_of_atoms": 0.067, "formation_energy_eV_per_atom": -0.661, "structure_is_from": "the Materials Project"}], "energy_above_that_mixture_meV_per_atom": -29}, "notes_on_the_results": {"notes": ["Through its 6 As, Ba1 shares faces with 8 Ba, edges with 3 Ba, and corners with 18 Ba (Ba–As–Ba 127 to 146°). Through its 5 As and 2 H, Ba2 shares faces with 10 Ba, edges with 2 Ba, and corners with 16 Ba.", "The relaxed crystal is itself among the listed phases, one built by analogy with a form of Sr₅As₃H.", "No moments survive from a start with parallel spins.", "The band gap is direct, at Γ.", "At its size, the gap in r²SCAN+rVV10 is typically 20 to 40% too narrow, by our tests, and can be under half the real one."], "on_the_method": {"known_error": "On compounds with a large volume per atom in our tests, it missed measured formation enthalpies by 0.06 eV per atom and volumes by 1.7% on average. Its competing phases and elements may have used any of our builds. Put on one zero, their energies agreed within 0.13 meV per atom in nine of ten, but about one magnetic run in fifty ended in another state."}}, "run_times": {"relaxation_and_ground_state": ["The learned potential PET-MAD, first guess at the structure, which DFT may not use (18 atoms): 14 s on 4 vCPUs (AMD EPYC).", "r²SCAN+rVV10 single point (18 atoms, 3×3×3 k-mesh, spin-polarised): 25 s on 4 vCPUs (Intel Xeon).", "r²SCAN+rVV10 relaxation, 2 runs (18 atoms): 13 s (36 k-points, 5 steps) and 14 s (80 k-points, 2 steps) on 16 vCPUs (Intel Xeon).", "r²SCAN+rVV10 single point with band energies (18 atoms, 80 k-points, bands at 40 k-points): 25 s on 16 vCPUs (Intel Xeon).", "r²SCAN+rVV10 single point with band energies (18 atoms, 80 k-points, bands at 3 k-points): 25 s on 4 vCPUs (Intel Xeon).", "Together these used 18 vCPU-minutes."]}}